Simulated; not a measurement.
{"material": "Al(001) on CoSi(001) (FeSi structure)", "family": "metal films on ceramics with which they would react", "design": {"metal": "Al(001)", "substrate": "CoSi(001)"}, "interface": "Al(001) on CoSi(001) (FeSi structure)", "metal_structure": "fcc", "model": "A clean film on a clean face, at 0 K. It is strained to a common cell with at least six of its atoms to a layer, and never to a smaller one or a multiple of that, even where the two lattices match, so it usually meets the face at many different sites. The work of adhesion is the work to part them, or twice the metal's surface energy if that is less. The contact angle follows from it by the Young–Dupré equation.", "method": "r²SCAN+rVV10 with PAW at 450 eV, in the DFT code. The learned potential PET-MAD searched for the face's reconstruction and the film's placing, and DFT relaxed the lowest that it found, with the ceramic's lower half held and the film's outer layers rigid. There is no dipole correction. Each material's crystal and surface energy, and an insulator's band edges, were calculated once beforehand, and aren't among this design's timed runs.", "check_against_measurements": {"summary": "This method failed its check. On 45 pairs that would react, changes in the work of adhesion were 1.3 J/m² from those of liquid drops, mostly read at second hand, where 0.45 was allowed and predicting none gives 0.94. Under half of the large changes had the right sign. The drops' works were divided by 0.78, for temperature. A real drop lies on the products of its reaction, while this film lies on the unreacted crystal. The angle was not scored, and the height and any barrier are unchecked.", "properties": {}}, "caution": "Some of these results are doubtful; see the notes after them.", "work_of_adhesion_J_per_m2": 2.39, "work_to_part_J_per_m2": 2.81, "work_to_part_before_sides_relax_J_per_m2": 3.13, "work_to_part_by_PET_MAD_J_per_m2": 2.39, "given_back_as_sides_relax_J_per_m2": {"film": 0.15, "ceramic": 0.16}, "contact_angle_degrees": 0, "metal_surface_energy_J_per_m2": 1.2, "ceramic_surface_energy_mean_of_both_faces_J_per_m2": 2.4, "first_layer_above_highest_ceramic_atom_angstrom": 1.69, "first_layer_to_nearest_ceramic_atom": {"Al–Co": {"least_angstrom": 2.28, "mean_angstrom": 2.51, "film_atoms": 9, "film_atoms_near_the_least": 6, "near_means_within_angstrom": 0.35}, "Al–Si": {"least_angstrom": 2.45, "mean_angstrom": 2.64, "film_atoms": 9, "film_atoms_near_the_least": 7, "near_means_within_angstrom": 0.35}}, "in_the_top_angstrom_of_a_cell_of_the_bare_face": "2 Si and 2 Co", "area_angstrom2": 76.6, "film_principal_strains": [0.0341, 0.0341], "angle_as_laid_between_film_shortest_in_plane_bond_and_face_shortest_repeat_degrees": 0.0, "k_mesh": [3, 3, 1], "crystals": ["CoSi is indexed in P213, with a = 4.376 Å, as DFT relaxed it. It started from the Crystallography Open Database's entry 1010036, which PET-MAD relaxed first."], "structure_relaxed_by_PET_MAD": {"cell_angstrom": [[8.751, 0.0, 0.0], [0.0, 8.751, 0.0], [0.0, 0.0, 26.189]], "elements": ["Co", "Co", "Co", "Co", "Si", "Si", "Si", "Si", "Si", "Si", "Si", "Si", "Co", "Co", "Co", "Co", "Co", "Co", "Co", "Co", "Si", "Si", "Si", "Si", "Si", "Si", "Si", "Si", "Co", "Co", "Co", "Co", "Co", "Co", "Co", "Co", "Si", "Si", "Si", "Si", "Si", "Si", "Si", "Si", "Co", "Co", "Co", "Co", "Co", "Co", "Co", "Co", "Si", "Si", "Si", "Si", "Si", "Si", "Si", "Si", "Co", "Co", "Co", "Co", "Al", "Al", "Al", "Al", "Al", "Al", "Al", "Al", "Al", "Al", "Al", "Al", "Al", "Al", "Al", "Al", "Al", "Al", "Al", "Al", "Al", "Al", "Al", "Al", "Al", "Al", "Al", "Al", "Al", "Al", "Al", "Al", "Al", "Al", "Al", "Al"], "positions_angstrom": [[3.882, 2.608, 5.547], [3.882, 6.984, 5.547], [8.257, 2.608, 5.547], [8.257, 6.984, 5.547], [1.685, 1.8, 5.5], [1.685, 6.176, 5.5], [6.061, 1.8, 5.5], [6.061, 6.176, 5.5], [3.946, 0.416, 6.126], [3.946, 4.792, 6.126], [8.322, 0.416, 6.126], [8.322, 4.792, 6.126], [1.721, 3.952, 6.346], [1.721, 8.328, 6.346], [6.097, 3.952, 6.346], [6.097, 8.328, 6.346], [2.627, 1.715, 7.622], [2.627, 6.091, 7.622], [7.002, 1.715, 7.622], [7.002, 6.091, 7.622], [0.401, 2.591, 7.635], [0.401, 6.967, 7.635], [4.776, 2.591, 7.635], [4.776, 6.967, 7.635], [2.598, 3.966, 8.458], [2.598, 8.342, 8.458], [6.973, 3.966, 8.458], [6.973, 8.342, 8.458], [0.456, 0.456, 8.503], [0.456, 4.831, 8.503], [4.831, 0.456, 8.503], [4.831, 4.831, 8.503], [3.914, 2.651, 9.788], [3.918, 7.015, 9.778], [8.284, 2.649, 9.776], [8.282, 7.014, 9.756], [1.772, 1.774, 9.842], [1.785, 6.133, 9.821], [6.138, 1.776, 9.85], [6.137, 6.14, 9.833], [3.974, 0.413, 10.653], [3.972, 4.767, 10.672], [8.337, 0.422, 10.622], [8.328, 4.776, 10.631], [1.726, 3.892, 10.692], [1.749, 8.281, 10.657], [6.076, 3.893, 10.734], [6.102, 8.281, 10.686], [2.676, 1.736, 11.999], [2.687, 6.096, 11.964], [7.035, 1.732, 11.998], [7.002, 6.106, 11.966], [0.438, 2.58, 12.19], [0.412, 6.951, 11.957], [4.806, 2.605, 12.207], [4.807, 6.959, 12.071], [2.594, 3.95, 12.837], [2.614, 8.311, 12.802], [7.107, 3.944, 12.81], [7.087, 8.3, 12.782], [0.477, 0.352, 12.79], [0.482, 4.868, 12.799], [4.848, 0.4, 12.886], [4.851, 4.843, 13.058], [12.322, 12.738, 15.108], [12.219, 9.934, 14.694], [12.292, 15.434, 14.524], [9.299, 12.748, 14.929], [9.288, 9.87, 14.952], [9.363, 15.725, 14.501], [14.976, 12.749, 15.108], [15.103, 9.978, 14.631], [14.987, 15.43, 14.527], [13.656, 14.289, 16.86], [13.662, 11.162, 16.814], [13.661, 8.305, 16.572], [10.739, 14.293, 16.705], [10.745, 11.272, 16.783], [10.81, 8.352, 16.649], [7.834, 14.302, 16.679], [7.815, 11.276, 16.769], [7.752, 8.347, 16.614], [12.204, 12.754, 18.694], [12.204, 9.837, 18.694], [12.204, 15.671, 18.694], [9.287, 12.754, 18.694], [9.287, 9.837, 18.694], [9.287, 15.671, 18.694], [15.121, 12.754, 18.694], [15.121, 9.837, 18.694], [15.121, 15.671, 18.694], [13.663, 14.213, 20.689], [13.663, 11.296, 20.689], [13.663, 8.378, 20.689], [10.746, 14.213, 20.689], [10.746, 11.296, 20.689], [10.746, 8.378, 20.689], [7.829, 14.213, 20.689], [7.829, 11.296, 20.689], [7.829, 8.378, 20.689]]}, "structure_relaxed_by_DFT": {"cell_angstrom": [[8.751, 0.0, 0.0], [0.0, 8.751, 0.0], [0.0, 0.0, 26.189]], "elements": ["Co", "Co", "Co", "Co", "Si", "Si", "Si", "Si", "Si", "Si", "Si", "Si", "Co", "Co", "Co", "Co", "Co", "Co", "Co", "Co", "Si", "Si", "Si", "Si", "Si", "Si", "Si", "Si", "Co", "Co", "Co", "Co", "Co", "Co", "Co", "Co", "Si", "Si", "Si", "Si", "Si", "Si", "Si", "Si", "Co", "Co", "Co", "Co", "Co", "Co", "Co", "Co", "Si", "Si", "Si", "Si", "Si", "Si", "Si", "Si", "Co", "Co", "Co", "Co", "Al", "Al", "Al", "Al", "Al", "Al", "Al", "Al", "Al", "Al", "Al", "Al", "Al", "Al", "Al", "Al", "Al", "Al", "Al", "Al", "Al", "Al", "Al", "Al", "Al", "Al", "Al", "Al", "Al", "Al", "Al", "Al", "Al", "Al", "Al", "Al"], "positions_angstrom": [[3.882, 2.608, 5.547], [3.882, 6.984, 5.547], [8.257, 2.608, 5.547], [8.257, 6.984, 5.547], [1.685, 1.8, 5.5], [1.685, 6.176, 5.5], [6.061, 1.8, 5.5], [6.061, 6.176, 5.5], [3.946, 0.416, 6.126], [3.946, 4.792, 6.126], [8.322, 0.416, 6.126], [8.322, 4.792, 6.126], [1.721, 3.952, 6.346], [1.721, 8.328, 6.346], [6.097, 3.952, 6.346], [6.097, 8.328, 6.346], [2.627, 1.715, 7.622], [2.627, 6.091, 7.622], [7.002, 1.715, 7.622], [7.002, 6.091, 7.622], [0.401, 2.591, 7.635], [0.401, 6.967, 7.635], [4.776, 2.591, 7.635], [4.776, 6.967, 7.635], [2.598, 3.966, 8.458], [2.598, 8.342, 8.458], [6.973, 3.966, 8.458], [6.973, 8.342, 8.458], [0.456, 0.456, 8.503], [0.456, 4.831, 8.503], [4.831, 0.456, 8.503], [4.831, 4.831, 8.503], [3.92, 2.644, 9.8], [3.923, 7.014, 9.791], [8.289, 2.642, 9.789], [8.287, 7.009, 9.769], [1.772, 1.775, 9.848], [1.784, 6.137, 9.831], [6.138, 1.78, 9.859], [6.137, 6.144, 9.841], [3.971, 0.416, 10.65], [3.977, 4.77, 10.675], [8.331, 0.424, 10.619], [8.33, 4.777, 10.628], [1.725, 3.902, 10.69], [1.747, 8.294, 10.656], [6.081, 3.906, 10.732], [6.102, 8.296, 10.683], [2.669, 1.729, 12.011], [2.685, 6.081, 11.97], [7.035, 1.731, 12.013], [7.009, 6.099, 11.969], [0.432, 2.579, 12.162], [0.413, 6.953, 11.958], [4.796, 2.611, 12.181], [4.81, 6.959, 12.078], [2.6, 3.926, 12.818], [2.614, 8.29, 12.772], [7.12, 3.932, 12.794], [7.098, 8.288, 12.753], [0.491, 0.356, 12.771], [0.5, 4.862, 12.787], [4.855, 0.406, 12.855], [4.862, 4.834, 13.057], [12.325, 12.752, 15.076], [12.203, 9.93, 14.633], [12.304, 15.438, 14.492], [9.325, 12.766, 14.921], [9.282, 9.84, 14.931], [9.375, 15.694, 14.49], [14.985, 12.736, 15.077], [15.102, 9.943, 14.606], [15.01, 15.417, 14.487], [13.668, 14.312, 16.772], [13.664, 11.152, 16.727], [13.662, 8.323, 16.505], [10.759, 14.269, 16.664], [10.77, 11.252, 16.71], [10.828, 8.334, 16.573], [7.825, 14.26, 16.641], [7.806, 11.259, 16.704], [7.747, 8.31, 16.541], [12.204, 12.745, 18.573], [12.204, 9.828, 18.573], [12.204, 15.662, 18.573], [9.287, 12.745, 18.573], [9.287, 9.828, 18.573], [9.287, 15.662, 18.573], [15.122, 12.745, 18.573], [15.122, 9.828, 18.573], [15.122, 15.662, 18.573], [13.663, 14.204, 20.567], [13.663, 11.287, 20.567], [13.663, 8.37, 20.567], [10.746, 14.204, 20.567], [10.746, 11.287, 20.567], [10.746, 8.37, 20.567], [7.829, 14.204, 20.567], [7.829, 11.287, 20.567], [7.829, 8.37, 20.567]]}, "work_of_adhesion_is_capped": "The calculated work to part is larger than the metal's own work of cohesion, so the work of adhesion is the latter. The work to part is the interface's, and a margin of under about 0.1 J/m² doesn't settle which would break first.", "notes_on_the_results": {"known_limit": "The work to part is the strained film's, while the metal's surface energy is the unstrained one. The contact angle, the cap on the work of adhesion and any interface energy therefore mix the two, and may be biased where the strain changes the film's area by over 5%, as it does in this cell. The size of that bias wasn't calculated. ", "warnings": ["The ceramic's top, from which the height is taken, is at its highest Co, and 0.26 Å above the bare face's. Of the atoms in its outer 1 Å, 2 of 8 Co have risen by 0.11 to 0.31 Å and 1 of 8 Si has sunk by 0.21 Å. The rest have kept their heights within 0.1 Å.", "By PET-MAD's energies of known phases, these two would react, by 0.09 eV an atom. This is their contact before any new phase has grown."]}, "run_times": ["search of a film's placings with PET-MAD (100 atoms): 61 s on 16 vCPUs (Intel Xeon).", "r²SCAN+rVV10 relaxation of a slab, 5 runs (36 to 100 atoms): 46 to 423 s each on 16 vCPUs (Intel Xeon)."]}